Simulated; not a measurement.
{"formula": "SrCaZnAsP", "space_group": "Cmc2_1", "property": "surface energy and band edges", "of": {"face": "(0 2 1)", "terminations": ["SrP, with Ca at 0.26 Å beneath it as cut", "As, with Ca at 0.16 Å beneath it as cut"]}, "method": {"name": "r²SCAN on a slab", "program": "dft"}, "notes": ["The cut breaks 4.4 Ca–P (2.96 Å), 4.4 Sr–As (3.12 Å), 2.2 Ca–As (2.88 Å) and 2.2 Zn–P (2.62 Å) bonds per nm², besides 4.4 Sr–As (3.81 Å) contacts, for the two new faces together.", "The slab's two sides differ, so its energy and stress are their means, and any pair of numbers is in the order of the terminations.", "The slab is bare and stoichiometric. A learned potential (PET-OMat) chose its cut.", "The remaining notes are on the crystal's structure and ground state.", "The gap in r²SCAN is typically 20 to 30% too narrow, by our tests."], "caution": "Some of these results are doubtful; see the notes after them.", "values": {"mean_surface_energy_J_per_m2": null, "ionisation_energy_eV": null, "electron_affinity_eV": null}, "structure": {"cell": {"a": 4.223, "b": 16.565, "c": 6.88}, "sites": [["Sr", "4a", 0, 0.1988, 0], ["Ca", "4a", 0, 0.0244, 0.2975], ["Zn", "4a", 0, 0.4095, 0.1443], ["As", "4a", 0, 0.1642, 0.5471], ["P", "4a", 0, 0.443, 0.5058]], "relaxed_in": "r²SCAN", "starting_structure": "a calculated one from the Open Quantum Materials Database", "slab": {"atoms": 40, "thickness_A": 21.2, "surface_cell": {"a": 4.22, "b": 10.97, "gamma": 101.1}}}, "ground_state": {"method": "r²SCAN", "program": "dft", "energy_above_hull_meV_per_atom": 0, "magnetic_order": "none"}, "notes_on_the_results": {"notes": ["As cut, the slab has an electric field inside, from a polar cut or from charge that passes between its sides, and it wasn't relaxed. Another termination of this face needn't have one. Such a field tilts a slab's levels, and makes its energy depend on its thickness. So its figures are unreliable, and none is given as a value."], "on_the_method": {"known_error": "None applies, since it gives no value."}}, "run_times": {"this_property": ["The learned potential PET-OMat, first guess at the structure, which DFT may not use (10 atoms): 9 s on 4 vCPUs (AMD EPYC).", "The learned potential PET-OMat, screening and relaxations of candidate slabs, 4 runs (at most 128 atoms): from 36 s (1 face) to 3.0 min (13 faces) on 16 vCPUs, summing to 5.3 min.", "r²SCAN single point, 10 runs: from 12 s (10 atoms, 160 k-points) to 2.3 min (30 atoms, 91 k-points, cell with vacuum) on 16 vCPUs (AMD EPYC), summing to 9.2 min.", "r²SCAN single point, 6 runs: from 16 s (10 atoms, 60 k-points) to 1.9 min (50 atoms, 3 k-points, cell with vacuum) on 4 vCPUs, summing to 5.2 min.", "r²SCAN relaxation in a fixed cell, 4 runs (cell with vacuum): from 15 s (20 atoms, 12 k-points, 4 steps) to 2.0 min (80 atoms, 8 k-points, 7 steps) on 16 vCPUs (AMD EPYC), summing to 3.2 min.", "r²SCAN single point with band energies, 2 runs (cell with vacuum): 63 s (30 atoms, 35 k-points, bands at 26 k-points) and 3.7 min (80 atoms, 10 k-points, bands at 14 k-points) on 16 vCPUs (AMD EPYC).", "r²SCAN single point with band energies, 2 runs (10 atoms, bands at 1 k-point): 9 s (36 k-points) and 16 s (80 k-points) on 4 vCPUs (AMD EPYC).", "HSE06 single point with band energies (10 atoms, 80 k-points, bands at 2 k-points): 34 s on 16 vCPUs (AMD EPYC).", "HSE06 single point, 2 runs (cell with vacuum): 44 s (20 atoms, 12 k-points) and 1.8 min (50 atoms, 3 k-points) on 16 vCPUs (AMD EPYC).", "Together these used 7.2 vCPU-hours.", "These runs were for 4 cuts of its faces together."]}}